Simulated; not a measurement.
{"formula": "C13H14FNO6", "space_group": "P-1", "property": "Bader charges", "method": {"name": "r²SCAN+rVV10, with Bader's analysis of the density", "program": "our DFT code", "known_error": "In our tests on over 100 crystals, our DFT code's and VASP's mean charges of an element differed by 0.01 e in the median, and by about 0.3 e at most, in perchlorates, where our DFT code's match a calculation with all the electrons."}, "notes": ["Sites are numbered by element in the order of the structure's list, and are given only where an element's atoms differ by 0.05 e or more.", "A Bader charge is not an oxidation state: in a salt it's usually smaller, and in an alloy it also counts how the atoms share the space.", "Our own script averages the atoms' charges, and gives any maximum of the density on a bond between two like atoms of a non-metal or metalloid to those atoms.", "The remaining notes are on the crystal's structure and ground state.", "In a crystal of molecules, the gap in r²SCAN+rVV10 was typically 35 to 45% narrower than by G₀W₀ in our tests."], "structure": {"cell": {"a": 7.325, "b": 7.876, "c": 12.393, "alpha": 90.14, "beta": 75.78, "gamma": 67.83}, "sites": [["C", "2i", 0.0318, 0.3131, 0.3895], ["C", "2i", 0.0329, 0.1842, 0.7053], ["C", "2i", 0.1766, 0.6682, 0.2317], ["C", "2i", 0.2049, 0.4909, 0.2915], ["C", "2i", 0.186, 0.6661, 0.5643], ["C", "2i", 0.2063, 0.6318, 0.1075], ["C", "2i", 0.226, 0.4617, 0.0626], ["C", "2i", 0.2222, 0.761, 0.0314], ["C", "2i", 0.2511, 0.4245, 0.949], ["C", "2i", 0.2522, 0.7235, 0.9173], ["C", "2i", 0.2619, 0.5559, 0.8763], ["C", "2i", 0.3858, 0.0589, 0.6944], ["C", "2i", 0.468, 0.1568, 0.6025], ["H", "2i", 0.1064, 0.3157, 0.4553], ["H", "2i", 0.1233, 0.1874, 0.3326], ["H", "2i", 0.1863, 0.7764, 0.5117], ["H", "2i", 0.2197, 0.3544, 0.1162], ["H", "2i", 0.2561, 0.6775, 0.6307], ["H", "2i", 0.2603, 0.2921, 0.9183], ["H", "2i", 0.2661, 0.8269, 0.8625], ["H", "2i", 0.2779, 0.5341, 0.5135], ["H", "2i", 0.2814, 0.5272, 0.788], ["H", "2i", 0.3715, 0.9279, 0.4372], ["H", "2i", 0.3874, 0.9291, 0.6627], ["H", "2i", 0.3846, 0.1796, 0.5386], ["H", "2i", 0.4688, 0.0335, 0.7586], ["H", "2i", 0.459, 0.2887, 0.6356], ["O", "2i", 0.0291, 0.4707, 0.3261], ["O", "2i", 0.0573, 0.1001, 0.6182], ["O", "2i", 0.1134, 1.0123, 0.1632], ["O", "2i", 0.1761, 0.1751, 0.7555], ["O", "2i", 0.2891, 1.022, -0.0028], ["O", "2i", 0.3665, 0.3907, 0.3054], ["N", "2i", 0.2085, 0.9435, 0.0668], ["F", "2i", 0.325, 0.7245, 0.2495]], "relaxed_in": "r²SCAN+rVV10", "starting_structure": "a measured one from the Crystallography Open Database"}, "values": {"mean_charges_e": {"C": 0.39, "H": 0.06, "O": -0.95, "N": 0.36, "F": -0.66}, "charges_of_unlike_sites_e": {"C1": 0.4, "C2": 1.74, "C3": 0.6, "C4": 1.72, "C5": -0.01, "C6": 0.02, "C7": -0.01, "C8": 0.23, "C9": -0.01, "C10": 0.02, "C11": 0.02, "C12": 0.41, "C13": -0.01, "H1": 0.05, "H2": 0.07, "H3": 0.07, "H4": 0.08, "H5": 0.02, "H6": 0.11, "H7": 0.12, "H8": 0.03, "H9": 0.09, "H10": 0.05, "H11": 0.07, "H12": 0.02, "H13": 0.05, "H14": 0.04, "O1": -1.15, "O2": -1.22, "O3": -0.49, "O4": -1.15, "O5": -0.48, "O6": -1.21}, "mean_basin_volumes_Å3": {"C": 8.5, "H": 6.4, "O": 15.8, "N": 7.4, "F": 13.7}}, "ground_state": {"method": "r²SCAN+rVV10", "program": "our DFT code", "energy_above_hull_meV_per_atom": 338, "magnetic_order": "none"}, "notes_on_the_results": {"notes": ["The remaining notes are on the crystal's structure and ground state.", "Its volume ends 6% smaller than in the measured structure from which it began. The calculation leaves out thermal and zero-point expansion."]}, "run_times": {"this_property": ["Our DFT code, r²SCAN+rVV10 single point with Bader charges (70 atoms, 75 k-points): 34 s on 16 vCPUs (AMD EPYC)."]}}